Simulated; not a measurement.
{"formula": "YMgNi4", "space_group": "F-43m", "property": "Raman spectrum", "method": {"name": "harmonic modes at Γ, from force constants by displacements in r²SCAN", "program": "The DFT code, with our own scripts for the modes and their symmetries", "known_error": "In our tests on 8 metals, half of 23 measured Raman lines were met within 2.1%, but three were 13 to 15% off."}, "notes": ["The lines' areas aren't calculated.", "Scattering by magnons is left out.", "The k-points can move a metal's low modes far: in our tests a denser mesh raised one by half in one metal, and made a large imaginary one real in another."], "caution": "Some of these results are doubtful; see the notes after them.", "values": {"lines_allowed_by_symmetry": 5, "strongest_line_cm-1": null, "strongest_line_percent_of_area": null, "strongest_line_efficiency_1e-9_per_cm_per_sr": null, "total_efficiency_1e-9_per_cm_per_sr": null, "lines": [{"frequency_cm-1": 159, "symmetry": "T2", "kinetic_energy_and_motion": "Y 49%, Ni 39%"}, {"frequency_cm-1": 200, "symmetry": "E", "kinetic_energy_and_motion": "Ni 100%"}, {"frequency_cm-1": 241, "symmetry": "T2", "kinetic_energy_and_motion": "Ni 93%"}, {"frequency_cm-1": 262, "symmetry": "T2", "kinetic_energy_and_motion": "Mg 80%, Y 20%"}, {"frequency_cm-1": 298, "symmetry": "A1", "kinetic_energy_and_motion": "Ni 100%"}], "optical_modes_by_where_symmetry_allows_them": {"Raman": "A1 + E", "Raman and infrared": "3T2", "neither Raman nor infrared": "T1"}}, "structure": {"cell": {"a": 6.944}, "sites": [["Y", "4a", 0, 0, 0], ["Mg", "4c", 0.25, 0.25, 0.25], ["Ni", "16e", 0.6236, 0.6236, 0.6236]], "relaxed_in": "r²SCAN", "starting_structure": "a calculated one from the Materials Project"}, "ground_state": {"method": "r²SCAN", "program": "dft", "energy_above_hull_meV_per_atom": 0, "magnetic_order": "ferromagnetic", "kind_of_order_is_decided_in_this_method": false}, "notes_on_the_results": {"notes": ["In r²SCAN the crystal has no gap, so any laser would be in resonance.", "A separate calculation of its harmonic spectrum, by frozen waves, found no imaginary mode at its own wavevectors.", "The remaining notes are on the crystal's structure and ground state.", "The magnetic order is undecided, since the lowest states are too close to rank with confidence. DFT often gives a metal weak moments that the real one lacks, so this one's may not be real."]}, "run_times": {"this_property": ["r²SCAN finite-difference Γ-point phonons with their ground state (6 atoms, 1,024 k-points, spin-polarised): 2.4 min on 16 vCPUs (AMD EPYC)."]}}